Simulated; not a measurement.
{"formula": "Na3Y3(BO3)4", "space_group": "P6_3mc", "property": "dielectric response", "method": {"name": "r²SCAN perturbation theory, at 0 K", "program": "dft", "known_error": "In our tests against measurements, in r²SCAN, electronic permittivities of main-group and closed-shell compounds were typically 4% too high (65 crystals), and static ones under 20 were 4% off (85, mostly measured at room temperature)."}, "notes": ["The indices and the reflectance, at normal incidence, hold well below the gap and above the vibrations, and the polarisability is by Clausius and Mossotti's relation. A single permittivity is a mean over directions, and the single index and the reflectance follow from the mean electronic permittivity. The principal indices are listed lowest first, and the birefringence is their spread.", "Tensors have x along a and y in the plane of a and b, and a Born tensor is that of the atom at its site's listed position, with a row for each direction of the field. An element's sites are numbered in the structure's order.", "The listed frequencies are harmonic, at Γ and transverse, with each degenerate set given once. Stability away from Γ wasn't calculated.", "The static permittivity is for a cell that keeps its shape, so it leaves out any part from a piezoelectric strain.", "The remaining notes are on the crystal's structure and ground state.", "The gap in r²SCAN is typically 20 to 30% too narrow, by our tests."], "structure": {"cell": {"a": 10.187, "c": 6.68}, "sites": [["Na", "6c", 0.1774, 0.8226, 0], ["Y", "6c", 0.4768, 0.5232, 0.3114], ["B", "2b", "1/3", "2/3", 0.9837], ["B", "6c", 0.2018, 0.7982, 0.5319], ["O", "6c", 0.2295, 0.7705, 0.3381], ["O", "6c", 0.4117, 0.5883, 0.986], ["O", "12d", 0.0696, 0.3796, 0.6184]], "relaxed_in": "r²SCAN", "starting_structure": "a measured one from the Crystallography Open Database"}, "values": {"static_permittivity": 8.45, "electronic_permittivity": 2.62, "ionic_permittivity": 5.83, "refractive_index": 1.62, "principal_refractive_indices": [1.619, 1.619, 1.622], "birefringence": 0.003, "reflectance_below_the_gap": 0.056, "electronic_polarisability_Å3_per_formula_unit": 25.2, "static_permittivity_tensor": [[7.13, 0, 0], [0, 7.13, 0], [0, 0, 11.1]], "electronic_permittivity_tensor": [[2.62, 0, 0], [0, 2.62, 0], [0, 0, 2.63]], "born_charges_e": [{"site": "Na", "mean": 1.06, "tensor": [[0.94, 0.18, -0.02], [0.18, 1.14, 0.01], [0.04, -0.03, 1.1]]}, {"site": "Y", "mean": 3.62, "tensor": [[3.88, -0.49, -0.25], [-0.49, 3.32, 0.15], [-0.17, 0.1, 3.65]]}, {"site": "B1", "mean": 2.31, "tensor": [[3.15, 0, 0], [0, 3.15, 0], [0, 0, 0.63]]}, {"site": "B2", "mean": 2.01, "tensor": [[1.23, 1.22, -0.44], [1.22, 2.63, 0.25], [-0.54, 0.31, 2.17]]}, {"site": "O1", "mean": -1.82, "tensor": [[-1.31, -0.74, 0.28], [-0.74, -2.17, -0.16], [0.36, -0.21, -1.99]]}, {"site": "O2", "mean": -1.93, "tensor": [[-2.64, 0.86, 0.05], [0.86, -1.64, -0.03], [0.14, -0.08, -1.51]]}, {"site": "O3", "mean": -1.85, "tensor": [[-2.77, 0.01, 0.64], [-0.1, -0.97, 0.13], [0.59, 0.11, -1.81]]}], "infrared_active_frequencies_cm-1": [111, 122, 126, 139, 166, 170, 184, 200, 204, 213, 217, 221, 231, 263, 269, 284, 300, 315, 361, 379, 563, 575, 613, 708, 735, 737, 757, 951, 961, 962, 1215, 1234, 1240, 1326], "permittivity_that_each_adds": [0.14, 0.73, 0.1, 0.2, 0.97, 0.41, 0.0, 0.48, 0.01, 0.03, 0.01, 0.96, 0.01, 0.0, 0.0, 0.0, 0.35, 0.05, 0.48, 0.38, 0.0, 0.0, 0.0, 0.04, 0.02, 0.03, 0.0, 0.0, 0.0, 0.0, 0.14, 0.01, 0.09, 0.15], "other_optical_frequencies_cm-1": [69, 76, 83, 100, 109, 125, 131, 153, 157, 159, 171, 171, 194, 195, 198, 203, 206, 221, 224, 228, 236, 238, 239, 271, 276, 287, 289, 312, 314, 331, 333, 362, 389, 419, 563, 580, 614, 676, 677, 685, 732, 734, 755, 954, 957, 964, 1228, 1240, 1290, 1304, 1317, 1400], "highest_polar_longitudinal_frequency_cm-1": 1409}, "ground_state": {"method": "r²SCAN", "program": "dft", "energy_above_hull_meV_per_atom": 12, "magnetic_order": "none"}, "notes_on_the_results": {"notes": ["Of the 5.83 that the ions add to the mean permittivity, 0.97 comes from the vibration at 166 cm⁻¹ (kinetic energy 55% O, 25% Y and 14% Na), 0.96 from that at 221 cm⁻¹ (46% O, 33% Y and 13% Na) and 0.73 from that at 122 cm⁻¹ (79% Na and 13% Y). The lowest vibration that adds 0.1 or more is at 111 cm⁻¹ (48% O and 46% Na), and adds 0.14. The polar vibrations' mean frequency, weighted by what each adds and taken over inverse squares, is 185 cm⁻¹.", "The lowest optical vibration's kinetic energy is 59% Y, 24% O and 16% Na, and the highest one's 71% B and 28% O."]}, "run_times": {"this_property": ["r²SCAN DFPT Γ-point phonons, permittivity and Born charges with their ground state (44 atoms, 36 k-points, further k-points of its own for the field's response): 6.4 min on 16 vCPUs (Intel Xeon)."]}}